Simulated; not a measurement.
{"formula": "K2Nb3O5Cl7", "space_group": "C2/c", "property": "band gap", "method": {"name": "HSE06, without phonons or spin–orbit coupling, but for the values that name the coupling", "program": "dft", "known_error": "In our tests on 25 oxides of early transition metals to which it gave 2 to 4 eV, HSE06 missed the measured gap, mostly an edge of absorption, by 0.4 eV on average, and was usually too wide."}, "structure": {"cell": {"a": 16.934, "b": 8.829, "c": 11.14, "beta": 112.94}, "sites": [["K", "8f", 0.2004, 0.0387, 0.3569], ["Nb", "4e", 0, 0.4626, 0.25], ["Nb", "8f", 0.0029, 0.2124, 0.9741], ["O", "4a", 0, 0, 0], ["O", "8f", 0.0026, 0.286, 0.1229], ["O", "8f", 0.0018, 0.3989, 0.875], ["Cl", "4e", 0, 0.9124, 0.25], ["Cl", "8f", 0.1526, 0.2134, 0.6324], ["Cl", "8f", 0.1526, 0.4272, 0.3411], ["Cl", "8f", 0.1573, 0.207, 0.0491]], "relaxed_in": "r²SCAN", "starting_structure": "a calculated one from the Materials Project"}, "values": {"band_gap_eV": 3.69, "gap_type": "direct", "valence_top_at": "Γ", "conduction_bottom_at": "Γ", "least_direct_gap_eV": 3.69, "band_gap_with_spin_orbit_eV": 3.67}, "ground_state": {"method": "r²SCAN", "program": "dft", "energy_above_hull_meV_per_atom": 0, "band_gap_eV": 2.83, "magnetic_order": "none"}, "notes_on_the_results": {"notes": ["The gap with spin–orbit coupling is HSE06's, less the 0.02 eV that the coupling takes from the gap in r²SCAN on this structure."]}, "run_times": {"this_property": ["HSE06 single point with band energies (34 atoms, 15 k-points, bands at 5 k-points): 51 s on 32 vCPUs (AMD EPYC).", "r²SCAN+SOC single point with band energies (34 atoms, 15 k-points, with a search for the band edges over many further k-points): 37 s on 16 vCPUs (AMD EPYC).", "Together these used 37 vCPU-minutes.", "Of these, the runs added for a study of the band edges with spin–orbit coupling (methods run: r²SCAN+SOC) used 9.9 vCPU-minutes.", "A calculation may also rest on runs that weren't added for it."]}}